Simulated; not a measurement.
{"formula": "ScMgRhSn", "space_group": "F-43m", "property": "band gap under pressure", "method": {"name": "r²SCAN, from cells of slightly less and more volume with the shape and atoms relaxed, at 0 K", "program": "dft", "known_error": "In our tests of r²SCAN on nine mostly stiff crystals without moments, the gap's dE/d ln V was on average 1.0 eV from the measured one and its dE/dP 7 meV per GPa, though a soft crystal's error per GPa can be many times that."}, "notes": ["The slopes leave out spin–orbit coupling, which can change them.", "The remaining notes are on the crystal's structure and ground state.", "In an intermetallic compound, boride, carbide or silicide of a transition metal, the gap in r²SCAN can be too wide as well as too narrow."], "structure": {"cell": {"a": 6.572}, "sites": [["Sc", "4a", 0, 0, 0], ["Mg", "4c", 0.25, 0.25, 0.25], ["Rh", "4d", 0.75, 0.75, 0.75], ["Sn", "4b", 0.5, 0.5, 0.5]], "relaxed_in": "r²SCAN", "starting_structure": "a calculated one from the Open Quantum Materials Database"}, "values": {"gap_slope_with_pressure_meV_per_GPa": 17.8, "gap_slope_with_log_volume_eV": -2.01, "least_direct_gap_slope_with_log_volume_eV": -3.0, "hydrostatic_bulk_modulus_GPa": 113}, "ground_state": {"method": "r²SCAN", "program": "dft", "energy_above_hull_meV_per_atom": 91, "band_gap_eV": 0.42, "band_gap_with_spin_orbit_eV": 0.42, "magnetic_order": "none"}, "notes_on_the_results": {"notes": ["With 2% less and more volume (steps of 0.02 in ln V), and the shape and atoms relaxed, the pressure changes by +2.36 and −2.15 GPa, which is a bulk modulus of 113 GPa.", "The r²SCAN gap changes by +41 meV when squeezed and by −40 meV when stretched, so dE/d ln V is −2.01 eV and dE/dP is 17.8 meV per GPa.", "The least direct gap changes by +60 meV when squeezed and by −60 meV when stretched, so its dE/d ln V is −3.00 eV and its dE/dP is 26.6 meV per GPa."]}, "run_times": {"this_property": ["r²SCAN relaxation in a fixed cell, 3 runs (4 atoms, 8×8×8 k-mesh, 1 step): 13 s each on 4 vCPUs (Intel Xeon), summing to 39 s.", "r²SCAN single point with band energies, 3 runs (4 atoms, 7×7×7 k-mesh): from 8 s (bands at 37 k-points) to 11 s (bands at 25 k-points) on 4 vCPUs (Intel Xeon), summing to 27 s.", "Together these used 4.4 vCPU-minutes."]}}